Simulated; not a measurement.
{"formula": "BeGa2Te4", "space_group": "I-4", "property": "refractive index and optical absorption", "method": {"name": "r²SCAN+rVV10 by independent particles, moved to HSE06's gap, without excitons, local fields, phonons or spin–orbit coupling", "program": "dft", "known_error": "In our tests on 54 crystals with direct gaps over 1.2 eV, it missed the refractive index measured below the gap by 3% on average, while Abbe numbers were about a quarter too high, and absorption near the edge was often only half the measured."}, "notes": ["If p, d or f levels of Te form a band edge, spin–orbit coupling mixes them, which can brighten a weak or forbidden transition, though not one that parity forbids, and can shrink the spread between polarisations.", "The onsets share the error of HSE06's gap. In our tests on 150 semiconductors to which it gave 1 to 4 eV, HSE06 missed the measured gap by 0.3 eV on average, and was up to about 1 eV too narrow in ionic ones.", "The remaining notes are on the crystal's structure and ground state.", "Without spin–orbit coupling, a narrow gap in r²SCAN+rVV10 of a compound of Sb, Te, Hg or Tl can be too wide as well as too narrow.", "With spin–orbit coupling a gap in r²SCAN+rVV10 is usually too narrow, so it needn't be nearer the real one than the gap without."], "caution": "Some of these results are doubtful; see the notes after them.", "values": {"refractive_index_at_long_wavelengths": 2.96, "electronic_permittivity": 8.77, "refractive_index_at_589_nm": 3.41, "refractive_index_at_589_nm_by_polarisation": {"across c": 3.42, "along c": 3.37}, "birefringence_at_long_wavelengths": 0.042, "birefringence_at_589_nm": 0.054, "abbe_number": null, "onset_of_direct_absorption_at_1_per_μm_eV": 2.36, "onset_above_band_gap_eV": 0.78, "onset_of_direct_absorption_at_10_per_μm_eV": 2.68, "direct_absorption_at_589_nm_per_μm": 0.46, "efficiency_of_an_ideal_solar_cell_0.5_μm_thick_by_direct_absorption_percent": 12.3}, "structure": {"cell": {"a": 5.818, "c": 11.711}, "sites": [["Be", "2a", 0, 0, 0], ["Ga", "2b", 0, 0, 0.5], ["Ga", "2c", 0, 0.5, 0.25], ["Te", "8g", 0.2196, 0.2551, 0.8719]], "relaxed_in": "r²SCAN+rVV10", "starting_structure": "a calculated one, made by putting other elements into a structure from the Materials Project or the Crystallography Open Database and relaxing it with the learned potential PET-OMat"}, "ground_state": {"method": "r²SCAN+rVV10", "program": "dft", "energy_above_hull_meV_per_atom": 0, "magnetic_order": "none"}, "notes_on_the_results": {"notes": ["Every transition is moved up by 0.42 eV, which makes the least direct gap 1.89 eV, as in HSE06. The band gap in HSE06 is 1.58 eV, and without phonons nothing is absorbed between the two.", "The transition across r²SCAN+rVV10's least direct gap, at Γ, is weak: its Kane energy 2|p|²/m is 0.52 eV, as a mean over polarisations (0.78 across c and 0.00 along c). That is summed over the 2 transitions within about 0.03 eV of the lowest. The first transition at that point whose mean Kane energy is 1 eV or more lies 0.64 eV higher.", "Direct absorption that is under 1 per μm, but can still matter in a thick piece, begins at the least direct gap of 1.89 eV.", "Some polarisation reaches 1 per μm at 2.25 eV, and at 2.48 eV all of them do, a spread of 0.22 eV. By axis, it is first reached at 2.48 eV across c and 2.25 eV along c.", "Up to 9 eV, the mean ε₂, smoothed by 0.1 eV, has peaks of 9.7 at 3.0 eV and 14 at 5.1 eV.", "Light of 589 nm lies above the direct gap, so the index there is the real part of a complex one, which we haven't tested and which can change fast with the wavelength. The mean index rises by 0.6614 from 656 to 486 nm, for an Abbe number of 3.6, which doesn't count, since the crystal absorbs at or near those wavelengths.", "Sunlight (AM1.5G) offers 26.3 mA/cm² above the band gap of 1.58 eV, of which a film 500 nm thick on a mirror, with no reflection at its front, absorbs 10.7 by direct transitions. With only the radiative loss of a perfect absorber with that gap, a film's efficiency would be 12.3%. With so indirect a gap a real film also absorbs with a phonon's help, as silicon does, and could be far more efficient.", "Spin–orbit coupling, which is left out, narrows the least direct gap by 0.32 eV, and may move the onsets by as much. The absorption at 589 nm could then be much stronger. A solar cell's efficiency could be far from this one."]}, "run_times": {"this_property": ["HSE06 single point with band energies (7 atoms, 75 k-points, bands at 5 k-points): 20 s on 16 vCPUs (AMD EPYC).", "r²SCAN+rVV10 single point with independent-particle optics (7 atoms, 75 k-points, 82 bands, k·p interpolation between the k-points): 51 s on 4 vCPUs (Intel Xeon).", "r²SCAN+rVV10 single point with independent-particle optics (7 atoms, 75 k-points, 1 k-point for the optics, 12 empty bands): 32 s on 4 vCPUs (Intel Xeon).", "Together these used 11 vCPU-minutes."]}}